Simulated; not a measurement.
{"formula": "C11H12O2S2", "space_group": "P2_1", "property": "orbital make-up of the electronic states", "method": {"name": "r²SCAN+rVV10, with Löwdin's projections of the states", "program": "our DFT code", "known_error": "In our tests on 61 crystals, our DFT code and VASP agreed within 0.05 eV on a centre and 1 point on a share nine times in ten, but another choice of orbitals often changes a share by 10 to 60% of itself, and typically moves a centre by 0.1 eV, or by 0.3 for an early metal's d and 0.7 for a metal's p."}, "notes": ["Our DFT code projects the states on free atoms' orbitals, made orthogonal by Löwdin's method, and our own script averages over energy, so counts and shares are approximate.", "A shell's centre is the mean energy of the middle 80% of its filled states, over all its element's atoms, and its marks are the means around their 10% and 90% points. Its count includes its share of the bonds, so a formally empty shell has one too.", "What a shell has below the lowest energy that is counted, as in the 2s bands of N, O and F, is left out, so its count can be short.", "Energies are from the valence-band top, and states are counted down to −12 eV. A shell may have gaps between its marks, so its centre is a mean and needn't be a level. Weight in a distant band can pull a mark far out, and the centre too.", "The shares of the highest filled and the lowest empty state are means over any states that are degenerate with them. Those within 0.3 eV can differ, since a flatter band nearby can outweigh that state.", "The rest of the states lies in shells that aren't named, such as most elements' outer s, or in no orbital, as between the atoms.", "The remaining notes are on the crystal's structure and ground state.", "In a crystal of molecules, the gap in r²SCAN+rVV10 was typically 35 to 45% narrower than by G₀W₀ in our tests."], "values": {"filled_shells": {"C 2p": {"electrons_per_atom": 2.9, "centre_eV": -4.79, "lower_mark_eV": -9.1, "upper_mark_eV": -1.2}, "H 1s": {"electrons_per_atom": 0.7, "centre_eV": -5.56, "lower_mark_eV": -9.8, "upper_mark_eV": -3.0}, "O 2p": {"electrons_per_atom": 4.8, "centre_eV": -2.88, "lower_mark_eV": -6.4, "upper_mark_eV": -0.3}, "S 3p": {"electrons_per_atom": 2.8, "centre_eV": -4.89, "lower_mark_eV": -8.6, "upper_mark_eV": -0.7}}, "shares_within_0.3_eV_of_the_valence_band_top_percent": {"O 2p": 40, "C 2p": 29, "S 3p": 20, "H 1s": 2, "the rest": 8}, "shares_within_0.3_eV_of_the_conduction_band_bottom_percent": {"C 2p": 86, "S 3p": 3, "O 2p": 2, "H 1s": 1, "the rest": 7}, "shares_of_the_highest_filled_state_percent": {"O 2p": 53, "S 3p": 23, "C 2p": 12, "H 1s": 2, "the rest": 10}, "shares_of_the_lowest_empty_state_percent": {"C 2p": 86, "S 3p": 3, "O 2p": 2, "H 1s": 2, "the rest": 7}}, "structure": {"cell": {"a": 8.273, "b": 6.701, "c": 9.755, "beta": 101.13}, "sites": [["C", "2a", 0.0033, 0, 0.2587], ["C", "2a", 0.0793, 0.3358, 0.3737], ["C", "2a", 0.1086, 0.132, 0.3549], ["C", "2a", 0.1459, 0.5215, 0.8226], ["C", "2a", 0.1869, 0.4448, 0.4724], ["C", "2a", 0.2365, 0.4068, 0.0883], ["C", "2a", 0.2498, 0.0452, 0.4357], ["C", "2a", 0.2803, 0.7718, 0.0257], ["C", "2a", 0.3251, 0.3557, 0.554], ["C", "2a", 0.3564, 0.155, 0.5345], ["C", "2a", 0.3417, 0.5938, 0.1172], ["H", "2a", 0.0254, 0.9102, 0.6897], ["H", "2a", 0.0534, 0.8501, 0.2531], ["H", "2a", 0.1078, 0.4362, 0.0926], ["H", "2a", 0.1611, 0.6012, 0.4875], ["H", "2a", 0.1532, 0.8113, 0.0294], ["H", "2a", 0.275, 0.8886, 0.4206], ["H", "2a", 0.2865, 0.2874, 0.16], ["H", "2a", 0.3594, 0.902, 0.0545], ["H", "2a", 0.3419, 0.6378, 0.2255], ["H", "2a", 0.4064, 0.4427, 0.6324], ["H", "2a", 0.4632, 0.0824, 0.5961], ["H", "2a", 0.4697, 0.5618, 0.1116], ["O", "2a", 0.0998, 0.1485, 0.8939], ["O", "2a", 0.4506, 0.6417, 0.838], ["S", "2a", 0.2339, 0.3023, 0.9161], ["S", "2a", 0.2841, 0.7287, 0.8421]], "relaxed_in": "r²SCAN+rVV10", "starting_structure": "a measured one from the Crystallography Open Database"}, "ground_state": {"method": "r²SCAN+rVV10", "program": "our DFT code", "energy_above_hull_meV_per_atom": 233, "magnetic_order": "none"}, "notes_on_the_results": {"notes": ["The remaining notes are on the crystal's structure and ground state.", "Its volume ends 7% smaller than in the measured structure from which it began. The calculation leaves out thermal and zero-point expansion."]}, "run_times": {"this_property": ["Our DFT code, r²SCAN+rVV10 single point with density of states (54 atoms, 36 k-points, 378-point k-mesh for the density of states): 1.7 min on 16 vCPUs (AMD EPYC)."]}}